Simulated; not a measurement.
{"formula": "Cu2InAlTe4", "space_group": "I-4", "property": "self-trapping of a carrier as a small polaron", "of": {"carrier": "electron"}, "method": {"name": "r²SCAN+rVV10 supercell at one k-point, searched from several distortions in PBEsol, with the carrier's self-interaction avoided by taking its energy from an orbital of the distorted, neutral cell and its forces from a run with a twentieth of it", "program": "VASP 6.6.1, with our DFT code for the permittivities", "known_error": "In 34 cases in oxides and halides, of which only three were free holes, it agreed with measurement on whether a carrier traps itself."}, "notes": ["A starting distortion around a single atom was calculated for In and Cu, and for no other element.", "Only a few of the crystal's bonds and sites were distorted, so a trap elsewhere isn't ruled out.", "The values leave out spin–orbit coupling.", "The remaining notes are on the crystal's structure and ground state.", "r²SCAN+rVV10 puts Cu's and Ag's filled d levels too high, so such a compound's gap is typically 0.6 to 1.1 eV too narrow, and can close.", "With spin–orbit coupling a gap in r²SCAN+rVV10 is usually too narrow, so it needn't be nearer the real one than the gap without."], "structure": {"cell": {"a": 6.106, "c": 12.182}, "sites": [["Cu", "2a", 0, 0, 0], ["Cu", "2c", 0, 0.5, 0.25], ["In", "2b", 0, 0, 0.5], ["Al", "2d", 0, 0.5, 0.75], ["Te", "8g", 0.2286, 0.2372, 0.1303]], "relaxed_in": "r²SCAN+rVV10", "starting_structure": "a calculated one, made by putting other elements into a structure from the Materials Project or the Crystallography Open Database and relaxing it with the learned potential PET-OMat"}, "values": {"trapping_energy_eV": 0.0}, "ground_state": {"method": "r²SCAN+rVV10", "program": "our DFT code", "energy_above_hull_meV_per_atom": 2, "magnetic_order": "none"}, "notes_on_the_results": {"notes": ["The supercell has 48 atoms, and its images lie 11.4 Å apart. In that cell, at one mean-value k-point, away from Γ, VASP relaxed three starting distortions with PBEsol, in which none bound the electron, and then the likeliest of them with r²SCAN+rVV10. In r²SCAN+rVV10, at that k-point, the undistorted cell's lowest empty orbital is 52% on Te, 35% on In and 11% on Cu, counting only what lies within spheres about the atoms, which would miss much of it if it is s-like.", "No self-trapped electron was found. From the likeliest starting structure it spread too far to count as localised in both functionals, even when the forces that it exerts on the atoms were artificially increased. So the trapping energy is given as 0. A large polaron, wider than the cell, isn't ruled out."]}, "run_times": {"this_property": ["Our DFT code, r²SCAN single point, 2 runs (8 atoms): 8 s (4×4×4 k-mesh) and 15 s (200 k-points) on 4 vCPUs (AMD EPYC).", "Our DFT code, r²SCAN single point with band energies, 2 runs (8 atoms, 4×4×4 k-mesh): 12 s (bands at 23 k-points) and 22 s (bands at 62 k-points) on 4 vCPUs (AMD EPYC).", "Our DFT code, r²SCAN DFPT Γ-point phonons, permittivity and Born charges with their ground state (8 atoms, 5×5×5 k-mesh, 7×7×7 k-mesh for the density and further k-points of its own for the field's response): 89 s on 16 vCPUs (AMD EPYC).", "pydefect, finite-size charge corrections, 2 runs: 2 to 3 s each on 4 vCPUs (Intel Xeon)."]}}